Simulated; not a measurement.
{"formula": "TiTcFeSb", "space_group": "F-43m", "property": "Mössbauer parameters", "of": {"nucleus": "57Fe"}, "method": {"name": "r²SCAN", "program": "dft", "known_error": "In our tests its isomer shifts missed 37 measured ones by 0.07 mm/s on average, and its splittings were typically a quarter off, but far more in FeSi, FeP and FeSe and where d orbitals are nearly degenerate."}, "notes": ["The parameters are for atoms at rest. Velocities are for the γ ray of 14.41 keV.", "The isomer shift is against α-iron, at room temperature, from the density at the nucleus by a straight line that is fitted to the measured shifts of 37 sites.", "The values leave out spin–orbit coupling.", "The remaining notes are on the crystal's structure and ground state.", "r²SCAN puts the magnetic metals Cr, Fe and Co too low in energy beside many of their compounds, so one that has been made can seem unstable, most of all where that element is among its competing phases."], "caution": "The crystal's structure or ground state is in some doubt; see the notes after the results.", "values": {"sites": {"Fe": {"isomer_shift_mm_per_s": 0.5, "quadrupole_splitting_mm_per_s": 0}}}, "structure": {"cell": {"a": 6.152}, "sites": [["Ti", "4a", 0, 0, 0], ["Tc", "4c", 0.25, 0.25, 0.25], ["Fe", "4d", 0.75, 0.75, 0.75], ["Sb", "4b", 0.5, 0.5, 0.5]], "relaxed_in": "r²SCAN", "starting_structure": "a calculated one from the Open Quantum Materials Database"}, "ground_state": {"method": "r²SCAN", "program": "dft", "energy_above_hull_meV_per_atom": 109, "magnetic_order": "none"}, "notes_on_the_results": {"notes": ["By Löwdin's projections, Fe's d orbitals hold 7.14 electrons. These counts move charge from anions to cations, so they compare only between sites with like neighbours, and to about 0.03 electron.", "The remaining notes are on the crystal's structure and ground state.", "In r²SCAN, a gap as narrow as this crystal's is often half the real one, or less."]}, "run_times": {"this_property": ["r²SCAN single point with electric field gradients (4 atoms, 9×9×9 k-mesh): 4 s on 4 vCPUs (AMD EPYC).", "r²SCAN single point (4 atoms, 9×9×9 k-mesh): 8 s on 4 vCPUs (Intel Xeon).", "Together these used 48 vCPU-seconds."]}}